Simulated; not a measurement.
{"formula": "C14H14Sn", "space_group": "P-1", "property": "effective masses", "method": {"name": "r²SCAN+rVV10 without spin–orbit coupling or phonons, as the bare bands' conductivity masses, averaged over each edge's carriers at 300 K", "program": "The DFT code and BoltzTraP2 26.3.1"}, "notes": ["A carrier's mass is the harmonic mean over directions.", "The distance to the next band is the least at one k-point, among the states within 0.1 eV of the edge.", "Values are capped at 50 mₑ. A heavier mass is only rough, and the interpolation's noise can make it far too light.", "Coordinates of k are in the reciprocal axes of the conventional cell.", "The remaining notes are on the crystal's structure and ground state.", "In a crystal of molecules, the gap in r²SCAN+rVV10 was typically 35 to 45% narrower than by G₀W₀ in our tests."], "structure": {"cell": {"a": 7.296, "b": 7.887, "c": 10.47, "alpha": 107.7, "beta": 109.09, "gamma": 90.03}, "sites": [["Sn", "2i", 0.1612, 0.1985, 0.0463], ["C", "2i", 0.0084, 0.315, 0.6344], ["C", "2i", 0.0444, 0.8834, 0.7512], ["C", "2i", 0.0654, 0.8249, 0.6151], ["C", "2i", 0.0796, 0.2833, 0.5102], ["C", "2i", 0.1098, 0.707, 0.0518], ["C", "2i", 0.1329, 0.1814, 0.2411], ["C", "2i", 0.2015, 0.0025, 0.8643], ["C", "2i", 0.1994, 0.7898, 0.4311], ["C", "2i", 0.2314, 0.8721, 0.5878], ["C", "2i", 0.2524, 0.3378, 0.5015], ["C", "2i", 0.2743, 0.2877, 0.366], ["C", "2i", 0.3657, 0.0451, 0.8357], ["C", "2i", 0.3847, 0.9807, 0.6994], ["C", "2i", 0.4139, 0.3906, 0.1216], ["H", "2i", -0.0048, 0.5418, 0.3158], ["H", "2i", 0.1059, 0.2659, 0.7165], ["H", "2i", 0.0889, 0.6266, 0.115], ["H", "2i", 0.166, 0.6274, 0.9705], ["H", "2i", 0.2153, 0.8228, 0.1218], ["H", "2i", 0.2091, 0.8933, 0.3831], ["H", "2i", 0.3108, 0.7015, 0.4138], ["H", "2i", 0.3693, 0.4202, 0.595], ["H", "2i", 0.3974, 0.5137, 0.1979], ["H", "2i", 0.4098, 0.3371, 0.3609], ["H", "2i", 0.4281, 0.4223, 0.0309], ["H", "2i", 0.4857, 0.1365, 0.9207], ["H", "2i", 0.455, 0.6656, 0.8291], ["H", "2i", 0.516, 0.0217, 0.6844]], "relaxed_in": "r²SCAN+rVV10", "starting_structure": "a measured one from the Crystallography Open Database"}, "values": {"electron_mass_mₑ": 6.6, "electron_masses_by_direction_mₑ": {"at 24° from [101]": 3.2, "at 4° from [10−1]": 7.7, "at 3° from the normal to the ac plane": "over 50"}, "electron_density_of_states_mass_mₑ": 6.2, "effective_density_of_conduction_states_at_300_K_per_cm3": 3.9e+20, "conduction_bottom_at": "zone-boundary point k = (0.5, 0, −0.5)", "distance_to_the_next_conduction_band_eV": 0.03, "hole_mass_mₑ": 3.4, "hole_masses_by_direction_mₑ": {"at 9° from a": 1.9, "at 10° from b": 4.3, "at 7° from the normal to the ab plane": 8.5}, "hole_density_of_states_mass_mₑ": 3.2, "effective_density_of_valence_states_at_300_K_per_cm3": 1.4e+20, "valence_top_at": "zone-boundary point k = (0, 0.5, −0.5)", "distance_to_the_next_valence_band_eV": 0.21}, "ground_state": {"method": "r²SCAN+rVV10", "program": "dft", "energy_above_hull_meV_per_atom": 177, "magnetic_order": "none"}, "notes_on_the_results": {"notes": ["Electrons, whose edge lies at the zone-boundary point k = (0.5, 0, −0.5): 3.25 mₑ at 24° from [101], 7.68 at 4° from [10−1] and 52 at 3° from the normal to the ac plane, with a harmonic mean of 6.56. Their density-of-states mass, with all bands and valleys, is 6.21 mₑ. At the edge's own wavevector, the next band lies 0.19 eV higher. Among the states within 0.1 eV of the edge, that vertical distance falls to about 0.03 eV.", "The remaining notes are on the crystal's structure and ground state.", "Its volume ends 6% smaller than in the measured structure from which it began. The calculation leaves out thermal and zero-point expansion."], "on_the_method": {"known_error": "We have no test on crystals of molecules or on bands as narrow as its electrons' and holes', whose masses depend strongly on the functional, and whose real carriers often hop as small polarons."}}, "run_times": {"this_property": ["r²SCAN+rVV10 single point with band energies, 4 runs (58 atoms, 24 k-points): from 31 s (bands at 61 k-points) to 72 s (bands at 320 k-points) on 16 vCPUs (Intel Xeon), summing to 3.8 min.", "BoltzTraP2, band interpolation and Boltzmann transport (58 atoms, 4 bands, 310 irreducible k-points): 2 s on 4 vCPUs (AMD EPYC).", "Together these used 60 vCPU-minutes."]}}